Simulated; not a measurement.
{"formula": "Ba2Se3", "space_group": "Cmc2_1", "property": "lattice thermal conductivity", "of": {"temperature_K": 600}, "method": {"name": "the phonons' Boltzmann equation with three-phonon, four-phonon and isotope scattering, and wave-like tunnelling between branches, on forces from r²SCAN+rVV10", "program": "The DFT code, phono3py 4.13 and FourPhonon 1.3, with our own scripts for the force constants", "known_error": "In our tests near 300 K, some in PBEsol, crystals that were too anharmonic for this method or had imaginary modes came out at 0.3 to 4 times the measured value."}, "notes": ["An element's sites are numbered in the order in which the structure lists them.", "Wavevectors q are in the reciprocal axes of the conventional cell.", "The remaining notes are on the crystal's structure and ground state.", "The gap in r²SCAN+rVV10 is typically 20 to 30% too narrow, by our tests."], "caution": "Some of these results are doubtful; see the notes after them.", "structure": {"cell": {"a": 8.543, "b": 9.035, "c": 8.46}, "sites": [["Ba", "8b", 0.2421, 0.1344, 0], ["Se", "4a", 0, 0.098, 0.3135], ["Se", "4a", 0, 0.2827, 0.7545], ["Se", "4a", 0, 0.4439, 0.227]], "relaxed_in": "r²SCAN+rVV10", "starting_structure": "a calculated one from the Alexandria database"}, "values": {"conductivity_W_per_m_K": null}, "ground_state": {"method": "r²SCAN+rVV10", "program": "dft", "energy_above_hull_meV_per_atom": 85, "magnetic_order": "none"}, "notes_on_the_results": {"notes": ["The conductivity isn't settled, since in displacements as large as thermal motion's at 600 K the cubic forces are 32.6% of the harmonic ones, and we trust force constants of the lattice at rest only up to 30%. The fitted force constants give no imaginary phonon.", "Its phonons' widths are on average 14.0% of their frequencies, where we trust this perturbation theory only up to 8%. The solution itself came to 0.44 W/(m K), as a mean over directions. That and the figures below may be far off, and count as no values. In our tests, crystals that were too anharmonic mostly came out at 0.4 to 0.9 times their measured conductivities, but CuI at 4 times. The force constants were fitted to the forces in 142 randomly displaced supercells, with Born charges found by perturbation theory with r²SCAN.", "By direction, the solution came to 0.45 W/(m K) along a, 0.40 along b and 0.47 along c.", "The heat capacity is 1.26 MJ/(m³ K). In displacements as large as classical thermal motion's, the cubic forces are 33% of the harmonic ones. The strongest bonds set that figure, which says little of a loosely held atom. Over all the modes, most of which carry little heat, the phonons' widths are on average 14.0% of their frequencies. Four-phonon collisions make 24% of the scattering of those that carry the heat.", "Half of the heat is carried by phonons below 31 cm⁻¹, and nine tenths below 116, in a spectrum that reaches 213 and whose widest gap runs from 182 to 202. Half is carried by free paths of over 1.9 nm, in modes that hold 1.6% of the heat capacity. Half is carried by phonons that are faster than 1.5 km/s, and half by those that live longer than 1.2 ps. These medians follow whichever modes still carry the heat, so more scattering can raise them.", "By frequency, in steps of 20 cm⁻¹ from zero, the shares of the heat are 26, 31, 14, 9, 5, 5, 3 and 4%, with 2% above 160. By branch, counted from the lowest at each wavevector, the first 6 carry 14, 23, 20, 4, 4 and 3%, and the other 24 together 32%.", "These are the 8 modes with the largest shares of the heat on this mesh of 882 wavevectors, each with its number of equivalent wavevectors, its frequency, speed and lifetime, and their joint share: branch 3 at q = (0, 0, 1/9), ×2, 17 cm⁻¹, 3.8 km/s, 18 ps, 5.1%; branch 2 at q = (1/7, 0, 1/9), ×4, 15 cm⁻¹, 2.1 km/s, 24 ps, 4.6%; branch 3 at q = (1/7, 1/7, 0), ×4, 23 cm⁻¹, 3.6 km/s, 4.9 ps, 2.8%; branch 3 at q = (0, 1/7, 1/9), ×4, 21 cm⁻¹, 3.2 km/s, 5.2 ps, 2.2%; branch 2 at q = (1/7, 1/7, 1/9), ×8, 18 cm⁻¹, 1.9 km/s, 8.1 ps, 2.2%; branch 3 at q = (1/7, 1/7, 1/9), ×8, 29 cm⁻¹, 3.5 km/s, 2.0 ps, 1.9%; branch 3 at q = (1/7, 0, 0), ×2, 22 cm⁻¹, 3.9 km/s, 4.3 ps, 1.8%; branch 1 at q = (0, 0, 1/9), ×2, 7 cm⁻¹, 1.5 km/s, 29 ps, 1.3%. The modes nearest Γ also stand for the longer waves that the mesh misses, so their shares, and those of the lowest frequencies, depend on the mesh. The four-phonon rates are sampled at random, so the lifetime and share of a mode that is scattered mostly that way can be far off.", "It would be 19% higher without four-phonon scattering, the same with one isotope of each element, and 1% lower by relaxation times, which treat every collision as resisting the flow. Tunnelling between modes gives 51% of it, or 0.22 W/(m K), which is left out of the shares of the heat above. Our own correction for the longest sound waves, which phono3py's mesh samples poorly, gives 5% of the conductivity. In grains of 100 nm, whose walls scatter every phonon, it is 0.42 W/(m K), or 95% as much. That includes 0.22 W/(m K) of tunnelling, which was calculated again with the walls' scattering added to the modes' widths. Of the heat in those grains, tunnelling aside, half is carried below 34 cm⁻¹ and nine tenths below 119, and the lowest three branches carry 53%. With tunnelling, the conductivity within such a grain is 0.43 W/(m K) along a, 0.39 along b and 0.44 along c. Tunnelling isn't calculated again for the mean values without four-phonon scattering and with one isotope of each element, but is held at 0.22 W/(m K).", "By the fitted force constants, the lowest optical mode at Γ is 33 cm⁻¹, moving the atoms mostly along b, with 64% of its kinetic energy on Se (35% on Se2 and 23% on Se3) and 36% on Ba; and the lowest mode of the waves that double the cell, at q = (1, 0, 1/2), is 16 cm⁻¹, with 81% of its kinetic energy on Ba and 19% on Se (10% on Se1). Under 40 cm⁻¹ the fit can be off by tens of cm⁻¹, and can hide a weak instability. A mode can be low because its atoms are heavy, so these shares needn't show which atom is held most loosely.", "At 600 K its phonons are strongly damped. Heat then also shifts their frequencies, which is left out, and can change the value by a third or more.", "A separate calculation of its harmonic spectrum, by frozen waves, found no imaginary mode at its own wavevectors.", "The remaining notes are on the crystal's structure and ground state.", "Another structure of this formula, one from Alexandria in space group P-1, lies 15 meV per atom below the crystal."]}, "run_times": {"this_property": ["Drawing of randomly displaced supercells: 1 s on 4 vCPUs (AMD EPYC).", "r²SCAN+rVV10 single point, 140 runs: from 4 s (30 atoms, 2×2×2 k-mesh) to 41 s (50 atoms, 12 k-points) on 16 vCPUs, summing to 32 min.", "r²SCAN+rVV10 single point, 6 runs (30 atoms, 6 k-points): 21 to 24 s each on 4 vCPUs (Intel Xeon), summing to 2.2 min.", "r²SCAN DFPT permittivity and Born charges with their ground state (10 atoms, 60 k-points, 245-point k-mesh for the density and further k-points of its own for the field's response): 3.4 min on 16 vCPUs (Intel Xeon).", "phono3py and FourPhonon, phonon Boltzmann transport with three-phonon scattering and randomly sampled four-phonon processes, after a fit of force constants to given forces (10 atoms, 882 three-phonon q-points): 3.2 min on 16 vCPUs (AMD EPYC).", "Together these used 10 vCPU-hours."]}}